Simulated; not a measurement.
{"formula": "Y2NiGa10", "space_group": "I4/mmm", "property": "electric field gradients and quadrupole couplings", "method": {"name": "r²SCAN", "program": "dft", "known_error": "In our tests on 74 crystals, 83 quadrupole couplings of various elements lay typically 10% from the measured ones, and within 25% four times in five, though small ones can be far off."}, "notes": ["The gradients are for atoms at rest. Vzz is the tensor's principal value of largest size. A coupling is the size of eQVzz/h, for the isotope's tabulated quadrupole moment Q (Stone, IAEA, INDC(NDS)-0833, 2021). A site's number counts its element's sites in the structure's order."], "caution": "Some of these results are doubtful; see the notes after them.", "values": {"sites": {"Y": {"Vzz_1e21_V_per_m2": 2.88, "asymmetry": 0.0}, "Ni": {"Vzz_1e21_V_per_m2": null}, "Ga1": {"Vzz_1e21_V_per_m2": -3.99, "asymmetry": 0.0, "Vzz_axis": "along c", "isotope": "69Ga", "quadrupole_coupling_size_MHz": 16.5, "highest_NQR_line_MHz": 8.26}, "Ga2": {"Vzz_1e21_V_per_m2": -2.13, "asymmetry": 0.0, "Vzz_axis": "along c (towards a neighbouring Ga)", "isotope": "69Ga", "quadrupole_coupling_size_MHz": 8.82, "highest_NQR_line_MHz": 4.41}, "Ga3": {"Vzz_1e21_V_per_m2": -1.62, "asymmetry": 0.0, "Vzz_axis": "along c (towards a neighbouring Ga)", "isotope": "69Ga", "quadrupole_coupling_size_MHz": 6.69, "highest_NQR_line_MHz": 3.35}, "Ga4": {"Vzz_1e21_V_per_m2": 8.07, "asymmetry": 0.01, "Vzz_axis": "at right angles to c", "isotope": "69Ga", "quadrupole_coupling_size_MHz": 33.4, "highest_NQR_line_MHz": 16.7}}}, "structure": {"cell": {"a": 4.249, "c": 26.123}, "sites": [["Y", "4e", 0, 0, 0.1377], ["Ni", "2a", 0, 0, 0], ["Ga", "4d", 0, 0.5, 0.25], ["Ga", "4e", 0, 0, 0.3045], ["Ga", "4e", 0, 0, 0.3956], ["Ga", "8g", 0, 0.5, 0.0486]], "relaxed_in": "r²SCAN", "starting_structure": "a guess, made by putting other elements into another crystal's structure, and relaxing or resizing it with learned potentials"}, "ground_state": {"method": "r²SCAN", "program": "dft", "energy_above_hull_meV_per_atom": 38, "magnetic_order": "none"}, "notes_on_the_results": {"notes": ["In 10²¹ V/m², Vzz comes out as −0.14 (asymmetry 0.00) at Ni. That isn't given as a value, since it changes much with the k-points.", "By Löwdin's projections, Ga1's p orbital along the axis of Vzz holds 0.77 electrons, and the two across it 0.63 each on average; Ga2's p orbital along the axis of Vzz holds 0.77 electrons, and the two across it 0.79 each on average; Ga4's p orbital along the axis of Vzz holds 0.58 electrons, and the two across it 0.79 each on average. These counts move charge from anions to cations, so they compare only between sites with like neighbours, and to about 0.03 electron. In our tests such counts followed large changes of a gradient, but not always those of about 10%.", "At Y, a coarser mesh of k-points may change the gradient by up to a quarter, or by 0.04 × 10²¹ V/m² where it is small."]}, "run_times": {"this_property": ["r²SCAN single point with electric field gradients (13 atoms, 1,125 k-points): 18 s on 16 vCPUs (AMD EPYC).", "r²SCAN single point with electric field gradients (13 atoms, 400 k-points): 35 s on 4 vCPUs (Intel Xeon).", "r²SCAN single point (13 atoms, 400 k-points): 76 s on 4 vCPUs (Intel Xeon).", "Together these used 12 vCPU-minutes."]}}